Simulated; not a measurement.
{"formula": "AuZn2", "space_group": "I4/mmm", "property": "orbital make-up of the electronic states", "method": {"name": "r²SCAN, with Löwdin's projections of the states", "program": "our DFT code", "known_error": "In our tests on 61 crystals, our DFT code and VASP agreed within 0.05 eV on a centre and 1 point on a share nine times in ten, but another choice of orbitals often changes a share by 10 to 60% of itself, and typically moves a centre by 0.1 eV, or by 0.3 for an early metal's d and 0.7 for a metal's p."}, "notes": ["Our DFT code projects the states on free atoms' orbitals, made orthogonal by Löwdin's method, and our own script averages over energy, so counts and shares are approximate.", "A shell's centre is the mean energy of the middle 80% of its filled states, over all its element's atoms, and its marks are the means around their 10% and 90% points. Its count includes its share of the bonds, so a formally empty shell has one too.", "In our tests against measurement (in arXiv:1505.05245 and arXiv:2007.11150), r²SCAN put the d states of Zn and Cd 1.6 to 3.2 eV too high.", "Energies are from the Fermi level, and states are counted down to −12 eV, or −17 for Zn 3d. A shell may have gaps between its marks, so its centre is a mean and needn't be a level. Weight in a distant band can pull a mark far out, and the centre too.", "Densities of states are of both spins, and are converged to about 5%, except beside narrow peaks and in dips. Those at the Fermi level are averaged over about 0.1 eV, so beside a steep edge they take in its tail.", "These states are calculated without spin–orbit coupling, which would split Au 5d."], "caution": "Some of these results are doubtful; see the notes after them.", "values": {"filled_shells": {"Au 5d": {"electrons_per_atom": 9.8, "centre_eV": -5.25, "lower_mark_eV": -7.3, "upper_mark_eV": -4.0}, "Zn 3d": {"electrons_per_atom": 10.0, "centre_eV": -7.82, "lower_mark_eV": -8.4, "upper_mark_eV": -7.0}}, "states_at_the_fermi_level_per_eV_per_atom": 0.24, "mean_states_per_eV_per_atom_in_ranges_from_the_fermi_level": {"−1.5 to 0 eV": 0.27, "−0.3 to 0 eV": 0.26, "0 to 0.3 eV": 0.24, "0 to 1.5 eV": 0.22}, "shares_at_the_fermi_level_percent": {"Au 5d": 6, "Zn 3d": 2, "the rest": 92}, "states_at_the_fermi_level_per_eV_per_atom_of_its_element": {"Au 5d": 0.043, "Zn 3d": 0.006}}, "structure": {"cell": {"a": 3.339, "c": 8.217}, "sites": [["Au", "2a", 0, 0, 0], ["Zn", "4e", 0, 0, 0.3313]], "relaxed_in": "r²SCAN", "starting_structure": "a calculated one, made by putting other elements into a structure from the Materials Project or the Crystallography Open Database and relaxing it with the learned potential PET-OMat"}, "ground_state": {"method": "r²SCAN", "program": "our DFT code", "energy_above_hull_meV_per_atom": 22, "magnetic_order": "none"}, "notes_on_the_results": {"notes": ["Within 1.5 eV of the Fermi level the density of states, per eV and atom and averaged over about 0.1 eV, is highest (0.28) at the lower end of that range. Within 1.5 eV of the Fermi level it is lowest (0.16) at the upper end of that range.", "The rest of the states lies in shells that aren't named, such as most elements' outer s, or in no orbital, as between the atoms. At the Fermi level it is so large that the named shells are a poor description. Most metals' empty p shells aren't projected on, so their neighbours' counts and shares take in part of that weight.", "The remaining notes are on the crystal's structure and ground state.", "Another structure of this formula, one built by analogy with a form of Mg₂Au, in space group Pnma, lies 21 meV per atom below the crystal."]}, "run_times": {"this_property": ["Our DFT code, r²SCAN single point with density of states (3 atoms, 11×11×11 k-mesh, 21×21×21 k-mesh for the density of states): 37 s on 4 vCPUs (Intel Xeon)."]}}